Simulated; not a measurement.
{"film": "amorphous Ga–Zn oxide (Ga:Zn = 1:2)", "defect": "an oxygen vacancy", "series": "Oxygen vacancies in amorphous Ga–Zn oxide (Ga:Zn = 1:2), from site to site", "method": "Plane-wave PAW DFT in our DFT code, at the one k-point (¼, ¼, ¼) and at the film's own fixed lattice. r²SCAN found the structures, with the middle of a smooth cutoff at 330 eV in the searches and then at 540 eV. HSE06, DD-PBE0 and HISS are single points at those structures, at 510 eV. DD-PBE0 has 1/ε∞ = 0.302 of exact exchange, by the film's calculated ε∞, and HISS is a double range-separated hybrid. An even number of electrons was relaxed without spin, and then tested for a lower magnetic state in r²SCAN, but in the hybrids only at saddles with a narrow gap. \"HSE06, relaxed\" is no single point, but has each structure converged again in HSE06. At each charge DFT relaxed starting structures about the site, and for a full shell that stayed there a learned potential proposed more. The lowest form at the site was taken, which needn't be the lowest in the cell. Where hops were searched, it then settled, step by step, into any lower minimum that it reaches with its electrons kept, either over less than 0.2 eV or, if that minimum is no hop away, by a way no higher than its lowest hop. Values are for the settled form unless they say otherwise. A vacancy lies at that O site of the perfect film which is left over when all O are matched to those by the least movement, so it can move while trapped electrons stay on some of the same metals. An ionised one often settles at another site, and its main level then includes that move. Annealing, which wasn't done, would let an ionised one find lower sites and the glass close up further about it, and so raise its levels. A formation energy has the Fermi level at the conduction edge, counts O from ½O₂ and H from ½H₂ at rest, and has Kumagai and Oba's correction for a charge's images. A level (q/q′) is the Fermi level at which those charges tie. Levels are counted from the same method's conduction edge in the perfect cell, with its atoms at rest, so a negative one is in the gap and a positive one in the band. That edge is at Γ, from a 2×2×2 mesh. Electrons that spread over more than a quarter of the atoms are the band's, and give no value. Atoms' shares and charges, lengths and harmonic wavenumbers are r²SCAN's. A free energy adds the ideal gas and three modes for each atom that comes or goes, and no other change in the film's vibrations or edges. To see whether the glass itself had relaxed, each full shell's form was undone, with any missing O put back in the best of up to 25 holes. A form one hop away wasn't, and may include such a gain. It's the end of one of the lowest few hops, and others may end lower. In, Ga and Zn count as bonded to O within 2.65, 2.35 and 2.5 Å, and to H within 2.45, 2.2 and 2.25. A bond to O is broken or made if it passes that by 0.15 Å on both sides. Coordinates are in Å from the O, the vacant site, the H or the middle of two H.", "film's_making": "The film is modelled by 7 cubic, periodic and stoichiometric cells of 156 atoms, with no surface and no hydrogen of their own. A learned potential cooled each from a melt, at 30 K/ps from 1,900 to 700 K, at no pressure. Most compositions were cooled more slowly, but those like this one then tend to crystallise. 1 more of this film's cells was dropped for beginning to crystallise. r²SCAN relaxed the cells to zero pressure, though a cube keeps a shear stress of about 1 GPa, and aged them: it put a vacancy (neutral, and +2) or a proton at each O, or a hydride beside each metal atom, relaxed, undid that and relaxed again, and kept any form that was over 0.04 eV lower with no O–O or metal–metal bond. A wider search can still find lower ones. A sputtered or ALD film isn't made so, and its structure may differ.", "known_errors": "At 34 sites r²SCAN's search was repeated with twice the effort and another seed. Of their 60 forms, 49 kept their energy within 0.05 eV. Seven came out lower, by up to 0.4 eV (about 30% of r²SCAN's gap), and four higher, by up to 0.75. Forms in five compositions were relaxed again in cells eight times as large, in r²SCAN at the lower cutoff and with no new search. Some bare vacancies then gave their electrons to the band, and fell by 0.4 to 1.5 eV (30% of r²SCAN's gap or more), so the small cell can hold forms that a film wouldn't. They were all three neutral ones whose filled level lay within 0.3 eV of the conduction edge, three of 13 from there to 0.7, and seven of nine at +1 within 0.6, but none of 13 deeper forms. With electrons kept at the defect, 39 levels moved by 0.05 eV (root mean square; 4% of that gap), and 81 formation energies by 0.06, but 20 others, in which more than five atoms move over 0.5 Å, by 0.18 (15%). At the same structures, 16 r²SCAN levels differed in VASP by 0.04 eV, and 40 formation energies by 0.07 (root mean squares; 3 and 5% of the gap). From each method's conduction edge, 29 levels lay on average 0.57 eV higher in r²SCAN than in the RPA with G₀W₀'s edge, and 0.40 higher in HSE06 (19 and 14% of G₀W₀'s gap). DD-PBE0's and HISS's differed from the RPA's by 2 and 5% of it (root mean squares), though their gaps are 17% wider. Where the ionised vacancy barely stays at its site, how far it settles depends on the search. ", "lab_check": "We found no measured thermodynamic level or formation energy of this defect in an amorphous film, so those and their trends with composition are unchecked. In crystalline ZnO, each method makes the vacancy deep, with no stable +1 charge, as is observed. Its filled level's depth there was 32% (1.0 eV) less than its absorption peak's energy in HSE06, which misses our bar of 0.8 eV, and 9 to 11% less in DD-PBE0 and HISS. With no bar set, 53 neutral vacancies' filled levels in amorphous InGaZnO₄ were compared with the mean optical depths of states in two sorts of transistor, which were put down to vacancies only by comparison with DFT. On average HSE06's were 17 and 31% too shallow, DD-PBE0's 36 and 13% too deep, and HISS's within 15%. HSE06's gap of amorphous InGaZnO₄ is 21% under measured ones, and DD-PBE0's and HISS's are 8 to 9% over.", "cell": {"atoms": "Ga24 Zn48 O84", "side_Å": 12.56, "film's_density_g/cm³": 5.14}, "site": "cell 4, site 152 (GaZn3), an O that was chosen at random, apart from its cell's others", "that_O_in_the_perfect_film": {"its_metals_(and_how_many_O_each_has)": "Ga at 1.88 Å (4 O), Zn at 2.01 Å (4 O), Zn at 2.02 Å (4 O), Zn at 2.04 Å (5 O)", "Bader_charge_e": -1.29, "electron's_potential_energy_over_the_mean_at_O_eV": -0.29, "atoms_within_3.5_Å_xyz": "O 0.00 0.00 0.00; Ga -0.92 1.38 0.89; Zn 1.26 -1.08 1.13; Zn -0.78 -1.29 -1.34; Zn 1.44 0.93 -1.11; O 2.88 -0.51 0.29; O -2.30 -0.17 -1.86; O -1.60 2.48 -0.39; O 0.26 1.99 2.23; O 0.17 1.75 -2.53; O 2.26 2.26 0.23; O 1.23 -2.96 0.17; O 0.79 -1.32 2.94; O 0.20 -1.26 -3.13; O -2.88 -1.53 0.93; Zn -1.93 1.78 -2.17; Zn -3.46 -0.33 -0.33"}, "cell's_gap_eV": {"r²SCAN": 1.69, "HSE06": 2.92, "DD-PBE0": 4.14, "HISS": 3.82, "HSE06, relaxed": 2.95}, "calculated_static_permittivity_in_the_correction": 10.6, "charges": [{"charge": "+2", "starting_structures": "30, of which 2 went to another place or bonding", "film's_change": {"furthest_move": "Ga by 1.86 Å", "move_over_0.5_Å": "1 Ga, 5 Zn and 5 O", "bonds_broken": "3 Zn–O", "bonds_made": "1 Ga–O and 7 Zn–O"}, "atoms_within_3.5_Å_xyz": "Zn 1.76 1.00 -1.16; O -2.06 -0.18 -1.83; Zn -0.99 -1.78 -1.90; O 2.84 -0.45 0.20; O 0.34 1.65 -2.42; O 2.32 2.23 0.31; Zn -3.25 -0.25 -0.32; O 1.07 -3.10 0.20; Zn -1.77 1.77 -2.18; O -0.15 2.62 2.13; O -1.62 2.93 -0.66; O 1.17 -1.26 3.00", "formation_energy_eV": {"r²SCAN": 4.3, "HSE06": 4.7, "DD-PBE0": 5.72, "HISS": 5.63, "HSE06, relaxed": 4.72}, "of_which_the_images'_correction_in_r²SCAN_eV": 0.36, "a_lower_form_one_hop_away": {"hop": "the vacancy moves", "barrier_in_r²SCAN_eV": 0.98, "formation_energy_eV": {"r²SCAN": 4.2, "HSE06": 4.57, "DD-PBE0": 5.57, "HISS": 5.46, "HSE06, relaxed": 4.59}}}, {"charge": "+1", "starting_structures": "2, of which 1 gave electrons to the conduction band", "trapped_electrons": {"of_the_highest_filled_level": "Ga with 3 O has 34% (and gains 0.55 e), Zn with 3 O has 6% (and gains 0.10 e)", "closest_of_those_metals": "Ga–Zn at 3.47 Å, against 3.30 in the perfect film"}, "film's_change": {"furthest_move": "Zn by 0.69 Å", "move_over_0.5_Å": "1 Zn"}, "trapped_electrons'_Kohn–Sham_level_eV": {"r²SCAN": -0.84, "HSE06": -1.47, "DD-PBE0": -2.54, "HISS": -2.03, "HSE06, relaxed": -1.47}, "formation_energy_eV": {"r²SCAN": 4.97, "HSE06": 5.14, "DD-PBE0": 5.74, "HISS": 5.88, "HSE06, relaxed": 5.16}, "of_which_the_images'_correction_in_r²SCAN_eV": 0.14}, {"charge": "0", "starting_structures": "30, of which 4 gave electrons to the conduction band", "trapped_electrons": {"of_the_highest_filled_level": "Ga with 3 O has 16% (and gains 0.62 e), Zn with 3 O has 14% (and gains 0.47 e)", "closest_of_those_metals": "Ga–Zn at 2.60 Å, against 3.30 in the perfect film"}, "film's_change": {"furthest_move": "Zn by 0.54 Å", "move_over_0.5_Å": "1 Zn"}, "atoms_within_3.5_Å_xyz": "Zn 0.81 -0.85 0.92; Ga -0.82 1.19 0.93; Zn 1.58 0.92 -1.16; Zn -0.80 -1.42 -1.45; O 2.63 -0.41 0.17; O -1.49 2.37 -0.33; O -2.24 -0.19 -1.82; O 0.26 1.67 -2.47; O 0.29 2.02 2.28; O 1.09 -2.93 0.27; O 0.75 -1.22 2.82; O 2.26 2.28 0.21; Zn -1.89 1.77 -2.12; O 0.21 -1.30 -3.13; O -2.91 -1.56 0.93; Zn -3.42 -0.29 -0.28", "trapped_electrons'_Kohn–Sham_level_eV": {"r²SCAN": -1.04, "HSE06": -1.8, "DD-PBE0": -2.87, "HISS": -2.37, "HSE06, relaxed": -1.76}, "formation_energy_eV": {"r²SCAN": 4.37, "HSE06": 4.22, "DD-PBE0": 4.36, "HISS": 4.73, "HSE06, relaxed": 4.22}}], "level_(+2/0)_from_the_conduction_edge_eV": {"r²SCAN": 0.03, "HSE06": -0.24, "DD-PBE0": -0.68, "HISS": -0.45, "HSE06, relaxed": -0.25}, "that_level_with_the_lower_forms_one_hop_away_eV": {"r²SCAN": 0.08, "HSE06": -0.17, "DD-PBE0": -0.61, "HISS": -0.37, "HSE06, relaxed": -0.19}, "stable_charge_at_the_conduction_edge,_before_any_hop": {"r²SCAN": "+2", "HSE06": "0", "DD-PBE0": "0", "HISS": "0", "HSE06, relaxed": "0"}, "those_methods_agree_on_it": false, "levels_with_every_charge_at_the_chosen_site_eV": {"(+2/+1)": {"r²SCAN": 0.66, "HSE06": 0.45, "DD-PBE0": 0.02, "HISS": 0.25, "HSE06, relaxed": 0.44}, "(+1/0)": {"r²SCAN": -0.6, "HSE06": -0.92, "DD-PBE0": -1.38, "HISS": -1.15, "HSE06, relaxed": -0.94}}, "correlation_energy_U_there,_the_second_electron's_level_less_the_first's_eV": {"r²SCAN": -1.26, "HSE06": -1.37, "DD-PBE0": -1.4, "HISS": -1.4, "HSE06, relaxed": -1.38}, "notes": ["At charge +2, the film doesn't go back once the defect is undone, but in r²SCAN stays 1.18 eV over where it began."], "note_on_the_runs": "A run of rough relaxations has up to four, with the time of all and the steps of the longest.", "run_times": ["rough r²SCAN relaxations of a search, in our DFT code, 27 runs (155 to 156 atoms): 64 to 1,820 s each on 4 vCPUs (AMD EPYC, Intel Xeon).", "relaxations with a learned potential, and not DFT, 2 runs (155 atoms): 5 s each on one shared H100.", "r²SCAN relaxation and single point, in our DFT code, 5 runs (155 to 156 atoms): 115 to 750 s each on 8 vCPUs (AMD EPYC, Intel Xeon).", "single points in HSE06, DD-PBE0, HISS, with the search for lower states, in our DFT code, 4 runs (155 to 156 atoms): 38 to 209 s each on one H100.", "HSE06 relaxation and single point, in our DFT code, 4 runs (155 to 156 atoms): 20 to 57 s each on one H100.", "the molecule O₂ in each method, in our DFT code (2 atoms): 43 s on one H200.", "r²SCAN force constants by finite differences, in our DFT code (156 atoms): 179 s on 8 vCPUs (AMD EPYC).", "single points in r²SCAN, HSE06, DD-PBE0, HISS, with the search for lower states, in our DFT code (156 atoms): 116 s on one H100.", "single points in HSE06, with the search for lower states, in our DFT code (156 atoms): 33 s on one H100."]}